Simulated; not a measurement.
{"formula": "Sc2ZrN3", "space_group": "Immm", "property": "electric field gradients and quadrupole couplings", "method": {"name": "r²SCAN", "program": "dft", "known_error": "In our tests on 74 crystals, 83 quadrupole couplings of various elements lay typically 10% from the measured ones, and within 25% four times in five, though small ones can be far off."}, "notes": ["The gradients are for atoms at rest. Vzz is the tensor's principal value of largest size. A coupling is the size of eQVzz/h, for the isotope's tabulated quadrupole moment Q (Stone, IAEA, INDC(NDS)-0833, 2021). A site's number counts its element's sites in the structure's order."], "caution": "Some of these results are doubtful; see the notes after them.", "structure": {"cell": {"a": 3.202, "b": 4.521, "c": 9.598}, "sites": [["Sc", "4i", 0, 0, 0.3322], ["Zr", "2a", 0, 0, 0], ["N", "2d", 0.5, 0, 0.5], ["N", "4j", 0.5, 0, 0.1659]], "relaxed_in": "r²SCAN", "starting_structure": "a calculated one from the Alexandria database"}, "values": {"sites": {"Sc": {"Vzz_1e21_V_per_m2": -0.17, "asymmetry": 0.75, "Vzz_axis": "along b (towards a neighbouring N)", "isotope": "45Sc", "quadrupole_coupling_size_MHz": 0.88, "highest_NQR_line_MHz": 0.177}, "Zr": {"Vzz_1e21_V_per_m2": -0.44, "asymmetry": 0.73, "isotope": "91Zr", "quadrupole_coupling_size_MHz": 1.87, "highest_NQR_line_MHz": 0.518}, "N1": {"Vzz_1e21_V_per_m2": -0.52, "asymmetry": 0.12, "isotope": "14N", "quadrupole_coupling_size_MHz": 0.257, "highest_NQR_line_MHz": 0.201}, "N2": {"Vzz_1e21_V_per_m2": 0.24, "asymmetry": 0.28, "isotope": "14N", "quadrupole_coupling_size_MHz": 0.118, "highest_NQR_line_MHz": 0.096}}}, "ground_state": {"method": "r²SCAN", "program": "dft", "energy_above_hull_meV_per_atom": 0, "magnetic_order": "none"}, "notes_on_the_results": {"notes": ["At Zr, N1 and N2, a coarser mesh of k-points may change the gradient by up to a quarter, or by 0.04 × 10²¹ V/m² where it is small."]}, "run_times": {"this_property": ["r²SCAN single point with electric field gradients (6 atoms, 6,000 k-points): 8 s on 16 vCPUs (AMD EPYC).", "r²SCAN single point with electric field gradients (6 atoms, 2,880 k-points): 29 s on 4 vCPUs (Intel Xeon).", "Together these used 4.1 vCPU-minutes."]}}